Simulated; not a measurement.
{"formula": "MgAl2S4", "space_group": "I-4", "property": "spin–orbit splittings at the band edges", "method": {"name": "r²SCAN with spin–orbit coupling", "program": "dft", "known_error": "In our tests on 11 semiconductors with no atom heavier than tellurium, r²SCAN's split-off energies were typically 5% under the measured ones (in Carrier and Wei, arXiv:cond-mat/0403409), while its gaps are usually too narrow, and its spin splittings have had only one test against measurement (Sakano et al., arXiv:1205.3005)."}, "notes": ["The bands, and so the gap, were made self-consistent with spin–orbit coupling, with no atom moved.", "Coordinates of k are in the reciprocal axes of the conventional cell.", "The remaining notes are on the crystal's structure and ground state.", "The gap in r²SCAN is typically 20 to 30% too narrow, by our tests."], "values": {"r²SCAN_gap_without_the_coupling_eV": 3.84, "r²SCAN_gap_with_the_coupling_eV": 3.84, "valence_top_at": "near k = (0.54, 0.04, 0)", "conduction_bottom_at": "Γ", "valence_spin_splitting_meV": 5, "conduction_spin_splitting_meV": 0, "conduction_spin_splitting_coefficient_α_eV_Å": "under 0.05"}, "measured": ["Measured on MgAl2S4 (Pnma): band gap 4.33 eV (single crystal, 13 K, optical absorption).", "Measured on MgAl2S4 (Pnma): optical gap 4.33 eV (at 13 K, by optical absorption, on a single crystal)."], "structure": {"cell": {"a": 5.525, "c": 10.157}, "sites": [["Mg", "2a", 0, 0, 0], ["Al", "2b", 0, 0, 0.5], ["Al", "2c", 0, 0.5, 0.25], ["S", "8g", 0.2275, 0.242, 0.3696]], "relaxed_in": "r²SCAN", "starting_structure": "a calculated one from the Open Quantum Materials Database"}, "ground_state": {"method": "r²SCAN", "program": "dft", "energy_above_hull_meV_per_atom": 7, "magnetic_order": "none"}, "notes_on_the_results": {"notes": ["Without the coupling, neither edge is a threefold level that lies clear of the other bands, so no split-off energy is given.", "Spins at the valence edge: the band's two branches lie 4.5 meV apart. The edge is a valley away from the k-points at which time reversal makes them meet, so it has no linear coefficient.", "Spins at the conduction edge: the band's two branches lie within 1 meV of each other. Near Γ they have no splitting that is linear in k, or one with a coefficient under 0.05 eV Å.", "The remaining notes are on the crystal's structure and ground state.", "The crystal lies 7 meV per atom above another structure of this formula, a measured one (COD 1536643) in space group Pnma."]}, "run_times": {"this_property": ["r²SCAN+SOC single point with band energies (7 atoms, 4×4×4 k-mesh, with a search for the band edges over many further k-points): 8 s on 16 vCPUs (AMD EPYC)."]}}